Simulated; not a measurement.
{"material": "amorphous SiO₂/largely crystalline HfO₂ with an oxide layer of 50% Dy and 50% Zr, at 3.6×10¹⁴ cations/cm²", "family": "thinner and thicker dipole layers between amorphous silica and largely crystalline hafnia", "design": {"dopant": "Dy", "codopant": "Zr", "share": 50, "cations": 4}, "added_cations_1e14_per_cm2": {"Dy": 1.81, "Zr": 1.81}, "method": "Learned potentials made this structure. NEP89 quenched the two films, and PET-MAD relaxed them, and then, with every mass set to 25 u, melted the middle of the stack at 5000 K, held it at 3200 K for 4.5 ps, cooled it to 1400 K in 9 ps and then to 100 K, and relaxed it. r²SCAN in our DFT code at 500 eV (PAW, Γ point, dipole correction) then relaxed it for up to 12 steps, towards 0.12 eV/Å. Atoms tagged 0 stayed where the potentials put them, and those tagged 2 moved as one body. The undoped stacks' and crystalline oxides' values were calculated beforehand in our DFT code, with the same PAW files. A threshold shift is the vacuum step of a blank, which is the same stack with a layer of HfO₂, less this stack's. The learned potential is poor for open 4f shells, so it melted Y in place of Dy, and only the DFT relaxation tells the two apart. There Dy is trivalent, with its 4f electrons held in the core, so their levels are left out of the gap. The blank's layer has as many cations as this one. What HSE06 adds to the blank is taken from a blank with eight. No cell was tested for whether bonds still join the silica to the hafnia.", "check_against_measurements": "At this dose the method failed its check. With La, Al and Y, mean shifts from the blank were 0.165 V off, where predicting no shift gives 0.166, though the three came out in the measured order. From the stack with no layer, which wasn't the check's zero, they were 0.05 V off. The measured values were interpolated or scaled from other doses, and the other elements and quantities are unchecked at this one. Measured with Dy alone, in other stacks: about −0.25 V from a 1 nm cap, of which an unknown share reached the interface (Van Elshocht et al., Journal of Vacuum Science and Technology B 27, 209, 2009). No measured shift was compared for Zr.", "limits": "There is no silicon channel, gate metal or fixed charge, and the layer was put at the interface by hand. The potentials have no explicit long-range electrostatics. PET-MAD's energies favour large dipoles more than r²SCAN's do, so it probably exaggerates differences between layers. The slab's free faces can set its gap. The melt's height is fixed by an assumed volume for each oxide, which the added thickness mostly repeats.", "note": "This is one small glass. Its step scatters from glass to glass by 0.6 to 1.2 V, depending on the layer, so only the mean of many is a prediction. A state's shares are as our DFT code divides it among the atoms, and another division would give other shares.", "caution": "Some of these results are doubtful; see the notes after them.", "zero_of_the_shifts": "The blank only adds HfO₂ to HfO₂, which should shift nothing, yet its vacuum step lies 0.21 ± 0.05 V from that of the stack with no layer, for an unknown cause. So the zero of these shifts is unsure by about that much, and those from the blank were mostly more negative than the measured ones. This layer's mean shift is negative from the blank and positive from the stack with no layer, so the calculation doesn't show which way it moves a threshold.", "threshold_shift_of_all_cells_V": {"mean": -0.064, "standard_error": 0.065, "cells": 128, "mean_from_the_stack_with_no_layer": 0.15}, "r2SCAN": {"vacuum_step_hafnia_less_silica_eV": -2.119, "slab_gap_eV": 3.873, "highest_filled_state_shares": {"O": 0.94, "Si": 0.03, "Hf": 0.01, "Dy": 0.02, "Zr": 0.0}, "lowest_empty_state_shares": {"O": 0.38, "Si": 0.0, "Hf": 0.27, "Dy": 0.0, "Zr": 0.35}, "threshold_shift_V": 1.459, "largest_force_left_eV_per_angstrom": 0.09, "dopants": {"Dy": {"effective_coordination_number": 4.75, "oxygen_bond_angstrom": 2.243, "share_of_its_oxygens_on_Si": 0.64, "share_of_its_oxygens_on_Hf": 0.73}, "Zr": {"effective_coordination_number": 6.14, "oxygen_bond_angstrom": 2.119, "share_of_its_oxygens_on_Si": 0.09, "share_of_its_oxygens_on_Hf": 1.0}}, "Si_O_Si_bridges": 43, "oxygens_on_one_Si": 10, "O_O_bonds": 0}, "structure_from_the_learned_potentials": {"cell_angstrom": [10.5, 10.5, 28.0], "elements": "O O Si O O Si O O O O Si Si O Si O O Si Si Si O Si O O O Si Si O O O O Si Si O O O O Si O O O O O Si O Si Si O Si O O O O Si O O O O O O O O Si O Si Si Si O O Si O O O O O Hf O O O O O O Hf Hf Hf Hf O Hf Hf O O O O O O O Hf O Hf O O O O O O Hf O Hf Hf O O Hf O Hf O O O O O Hf Hf Hf O O Hf O O O Hf O O O Hf Hf O O Hf O O O O Hf Hf O O Dy O O O O Zr O Dy Zr O O", "tags": "10011100110111100111001010010100011010000001010000110001011001111111010121122121211112211111222221211221122211222122111111112222111221221211222211111111111", "positions_angstrom": [[0.706, 2.97, 11.594], [4.109, 6.675, 7.475], [1.584, 4.051, 7.999], [9.383, 7.437, 12.134], [7.504, 5.919, 10.959], [1.642, 4.195, 11.174], [2.352, 7.379, 5.722], [8.678, 5.124, 7.616], [3.936, 2.052, 10.153], [8.243, 3.786, 9.59], [1.629, 8.667, 6.443], [7.802, 6.974, 12.15], [6.383, 6.963, 15.948], [1.583, 9.117, 9.577], [7.036, 8.401, 11.978], [1.655, 8.47, 8.069], [7.398, 9.168, 8.532], [0.596, 5.597, 13.501], [7.559, 9.868, 11.549], [3.232, 4.073, 11.641], [3.836, 0.393, 6.3], [2.869, 3.189, 7.531], [4.002, 5.537, 15.106], [0.127, 3.354, 7.834], [1.286, 8.513, 14.355], [7.943, 5.652, 6.252], [7.91, 9.407, 5.432], [0.118, 8.959, 10.278], [6.96, 10.434, 7.611], [2.56, 8.425, 10.657], [5.672, 6.67, 7.895], [6.789, 10.482, 5.991], [5.194, 10.15, 5.75], [2.06, 0.185, 9.524], [1.107, 6.897, 14.282], [5.534, 3.272, 6.657], [10.15, 8.865, 11.832], [0.074, 8.82, 5.955], [6.182, 8.06, 8.591], [6.534, 6.389, 6.564], [7.602, 4.289, 5.379], [2.514, 9.981, 6.048], [3.943, 3.288, 6.301], [4.526, 9.975, 10.231], [9.007, 8.393, 6.157], [3.82, 9.11, 11.462], [3.984, 0.674, 7.906], [2.973, 6.073, 6.469], [8.116, 2.613, 7.282], [3.692, 1.853, 5.546], [3.72, 2.193, 15.142], [1.699, 4.411, 9.572], [9.042, 3.619, 8.13], [3.614, 4.779, 5.647], [7.008, 1.477, 5.346], [4.502, 7.866, 12.173], [8.846, 6.849, 5.605], [1.001, 5.542, 11.922], [7.217, 6.421, 13.57], [8.65, 8.45, 7.756], [5.913, 5.393, 8.863], [3.645, 0.621, 9.471], [6.632, 0.502, 12.169], [6.442, 1.829, 13.109], [4.478, 3.106, 11.253], [6.923, 4.735, 9.998], [7.739, 2.736, 13.101], [5.846, 3.809, 10.753], [7.038, 2.917, 6.116], [7.709, 9.827, 9.946], [1.665, 5.462, 7.22], [3.6, 10.299, 12.595], [0.475, 5.809, 22.647], [6.535, 4.296, 15.921], [10.322, 2.488, 16.853], [8.115, 7.55, 20.639], [5.395, 0.555, 20.834], [1.659, 5.867, 18.356], [8.159, 2.298, 22.593], [9.002, 0.683, 17.022], [0.47, 2.309, 22.652], [2.734, 7.456, 18.576], [2.851, 0.426, 18.462], [8.061, 5.704, 15.375], [2.763, 4.176, 18.567], [0.468, 9.312, 22.654], [6.867, 4.05, 22.22], [8.19, 7.423, 18.418], [9.396, 9.148, 18.894], [1.038, 0.991, 17.723], [4.081, 7.519, 17.074], [6.771, 2.665, 18.213], [8.115, 4.048, 20.635], [8.159, 9.295, 22.599], [5.394, 4.055, 20.83], [1.617, 7.56, 22.225], [0.145, 0.557, 20.837], [5.29, 9.23, 17.067], [2.865, 7.566, 20.638], [3.595, 2.243, 18.975], [0.348, 9.089, 15.537], [8.115, 0.547, 20.64], [5.394, 7.558, 20.832], [3.676, 0.054, 16.68], [3.962, 0.134, 14.502], [0.142, 7.56, 20.838], [4.279, 2.305, 21.12], [6.866, 7.55, 22.223], [5.366, 9.317, 15.026], [4.147, 9.354, 18.985], [1.615, 0.56, 22.228], [8.164, 5.794, 22.594], [9.53, 2.304, 21.122], [9.059, 4.112, 16.711], [5.718, 2.303, 22.647], [2.911, 9.311, 22.598], [4.995, 2.432, 12.632], [10.492, 1.967, 15.051], [8.131, 4.171, 18.53], [0.003, 9.784, 17.314], [2.837, 3.932, 15.321], [9.265, 2.399, 18.948], [1.605, 3.564, 16.955], [7.67, 0.745, 18.466], [2.866, 4.058, 20.634], [2.916, 5.81, 22.589], [2.913, 2.313, 22.596], [9.532, 5.804, 21.121], [6.836, 5.792, 18.328], [6.09, 0.646, 17.199], [4.13, 5.731, 18.976], [9.528, 9.307, 21.125], [6.864, 0.55, 22.225], [6.933, 9.076, 18.25], [5.722, 5.803, 22.644], [4.283, 5.806, 21.116], [9.303, 5.805, 19.083], [0.144, 4.054, 20.836], [4.189, 3.912, 17.092], [0.822, 9.089, 12.906], [1.62, 4.057, 22.223], [4.278, 9.307, 21.123], [5.717, 9.303, 22.651], [2.865, 0.564, 20.641], [4.993, 7.301, 14.112], [1.62, 9.091, 18.318], [8.892, 7.04, 16.596], [1.366, 4.27, 14.081], [9.555, 5.166, 13.916], [5.632, 2.471, 16.35], [2.817, 8.889, 14.651], [9.863, 2.868, 13.244], [5.217, 5.74, 17.016], [6.04, 1.385, 14.641], [9.08, 10.074, 12.106]]}, "structure_after_r2SCAN": {"cell_angstrom": [10.5, 10.5, 28.0], "elements": "O O Si O O Si O O O O Si Si O Si O O Si Si Si O Si O O O Si Si O O O O Si Si O O O O Si O O O O O Si O Si Si O Si O O O O Si O O O O O O O O Si O Si Si Si O O Si O O O O O Hf O O O O O O Hf Hf Hf Hf O Hf Hf O O O O O O O Hf O Hf O O O O O O Hf O Hf Hf O O Hf O Hf O O O O O Hf Hf Hf O O Hf O O O Hf O O O Hf Hf O O Hf O O O O Hf Hf O O Dy O O O O Zr O Dy Zr O O", "tags": "10011100110111100111001010010100011010000001010000110001011001111111010121122121211112211111222221211221122211222122111111112222111221221211222211111111111", "positions_angstrom": [[0.811, 2.625, 11.442], [4.109, 6.675, 7.475], [1.584, 4.051, 7.999], [9.465, 7.192, 12.127], [7.527, 5.891, 10.868], [1.721, 3.898, 11.12], [2.352, 7.379, 5.722], [8.678, 5.124, 7.616], [4.174, 1.8, 10.222], [8.24, 3.748, 9.577], [1.629, 8.667, 6.443], [7.873, 6.802, 12.138], [6.435, 6.38, 15.856], [1.686, 8.965, 9.61], [7.18, 8.278, 12.08], [1.655, 8.47, 8.069], [7.398, 9.168, 8.532], [0.69, 5.069, 13.495], [7.726, 9.705, 11.569], [3.29, 3.78, 11.641], [3.836, 0.393, 6.3], [2.869, 3.189, 7.531], [4.13, 4.852, 14.957], [0.127, 3.354, 7.834], [1.504, 7.931, 14.262], [7.943, 5.652, 6.252], [7.91, 9.407, 5.432], [0.24, 8.77, 10.323], [6.96, 10.434, 7.611], [2.7, 8.13, 10.549], [5.672, 6.67, 7.895], [6.789, 10.482, 5.991], [5.194, 10.15, 5.75], [2.203, 0.017, 9.664], [1.242, 6.333, 14.295], [5.534, 3.272, 6.657], [10.274, 8.59, 11.857], [0.074, 8.82, 5.955], [6.182, 8.06, 8.591], [6.534, 6.389, 6.564], [7.602, 4.289, 5.379], [2.514, 9.981, 6.048], [3.943, 3.288, 6.301], [4.663, 9.707, 10.125], [9.007, 8.393, 6.157], [4.013, 8.738, 11.319], [3.984, 0.674, 7.906], [2.973, 6.073, 6.469], [8.116, 2.613, 7.282], [3.692, 1.853, 5.546], [3.794, 1.495, 15.029], [1.764, 4.327, 9.572], [9.042, 3.619, 8.13], [3.614, 4.779, 5.647], [7.008, 1.477, 5.346], [4.71, 7.46, 11.976], [8.846, 6.849, 5.605], [1.073, 5.182, 11.933], [7.32, 6.067, 13.485], [8.65, 8.45, 7.756], [5.913, 5.393, 8.863], [3.782, 0.426, 9.484], [6.814, 0.406, 12.068], [6.574, 1.609, 13.136], [4.616, 2.92, 11.283], [6.919, 4.697, 9.962], [7.87, 2.516, 13.272], [5.884, 3.762, 10.764], [7.038, 2.917, 6.116], [7.831, 9.697, 9.968], [1.665, 5.462, 7.22], [3.79, 9.88, 12.499], [0.622, 5.038, 22.484], [6.643, 3.642, 15.855], [10.466, 1.77, 16.676], [8.262, 6.779, 20.476], [5.542, -0.216, 20.671], [1.8, 5.127, 18.22], [8.307, 1.527, 22.43], [9.152, -0.041, 16.872], [0.617, 1.538, 22.49], [2.857, 6.728, 18.422], [3.022, -0.325, 18.305], [8.115, 5.076, 15.188], [2.884, 3.441, 18.41], [0.615, 8.54, 22.491], [7.014, 3.278, 22.057], [8.331, 6.668, 18.265], [9.532, 8.402, 18.766], [1.208, 0.295, 17.602], [4.147, 6.827, 16.889], [6.915, 1.917, 18.106], [8.262, 3.276, 20.472], [8.307, 8.524, 22.436], [5.542, 3.283, 20.667], [1.764, 6.789, 22.062], [0.292, -0.214, 20.674], [5.474, 8.464, 16.885], [3.012, 6.795, 20.475], [3.808, 1.493, 18.792], [0.647, 8.528, 15.479], [8.262, -0.225, 20.478], [5.542, 6.786, 20.669], [3.82, -0.702, 16.528], [4.172, -0.47, 14.404], [0.29, 6.788, 20.675], [4.426, 1.534, 20.957], [7.013, 6.779, 22.06], [5.58, 8.699, 14.865], [4.311, 8.587, 18.83], [1.762, -0.212, 22.065], [8.312, 5.023, 22.431], [9.678, 1.533, 20.959], [9.192, 3.362, 16.55], [5.866, 1.532, 22.484], [3.058, 8.54, 22.435], [5.175, 2.323, 12.69], [10.662, 1.296, 14.865], [8.279, 3.438, 18.349], [0.169, 9.105, 17.243], [2.958, 3.251, 15.157], [9.422, 1.664, 18.791], [1.736, 2.85, 16.799], [7.814, -0.022, 18.308], [3.013, 3.286, 20.471], [3.063, 5.038, 22.426], [3.06, 1.541, 22.433], [9.68, 5.032, 20.958], [6.975, 5.075, 18.174], [6.216, -0.092, 17.069], [4.265, 5.002, 18.813], [9.676, 8.535, 20.962], [7.011, -0.222, 22.062], [7.092, 8.343, 18.101], [5.869, 5.032, 22.481], [4.43, 5.035, 20.953], [9.447, 5.05, 18.917], [0.292, 3.283, 20.673], [4.282, 3.225, 16.932], [0.995, 8.632, 12.894], [1.767, 3.286, 22.06], [4.425, 8.536, 20.96], [5.864, 8.531, 22.488], [3.013, -0.208, 20.478], [4.986, 6.743, 13.954], [1.762, 8.382, 18.257], [9.001, 6.325, 16.426], [1.424, 3.689, 14.001], [9.649, 4.652, 13.841], [5.74, 1.793, 16.341], [3.08, 8.193, 14.423], [10.023, 2.308, 13.122], [5.316, 5.066, 16.861], [6.177, 0.885, 14.564], [9.26, 9.865, 12.153]]}, "notes_on_the_results": {"known_limit": "Where our DFT code holds a lanthanide's 4f shell in the core, it uses pslibrary's PAW files with an added f projector. That projector was set by agreement with VASP, so a repeat in VASP isn't wholly independent. "}, "run_times": ["melt and quench of 2 cells with the learned potential PET-MAD, 64 runs (155 atoms): 1,913 to 5,503 s each on 4 vCPUs (AMD EPYC, Intel Xeon).", "r²SCAN relaxation in our DFT code, 128 runs (155 atoms): 96 to 713 s each on 16 vCPUs (AMD EPYC, Intel Xeon).", "HSE06 single point in our DFT code, 4 runs (155 atoms): 552 to 812 s each on 16 vCPUs (AMD EPYC)."]}